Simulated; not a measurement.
{"formula": "Y3Al", "space_group": "P6_3/mmc", "property": "optical response and colour of a metal", "method": {"name": "r²SCAN", "program": "dft", "known_error": "In our tests on 21 metals, its reflectance near 633 nm missed the measured one by 4 percentage points in the median, but by 19 to 28 in copper, TiN and AuAl₂, and in an earlier test by 38 in VN."}, "notes": ["The spectrum is that of independent particles, without local fields or spin–orbit coupling. The free electrons' damping isn't calculated, but taken as 0.1 eV. The transitions between bands are smeared by 0.1 eV, and their lifetimes, which would smooth peaks and dips, are left out.", "A reflectance is a flat surface's at normal incidence, and the colour is that of its mirror reflection in daylight. They and ε are means over polarisations. The film is free-standing and has that mean ε, and the sunlight is AM1.5G. The sphere is far smaller than the wavelength, and a value for a range is a mean over photon energy. The dip is the lowest clear local minimum from 390 to 750 nm, and its place is only rough.", "These are the figures of the magnetic order that is given, and can change much with that order. The plasma energy and colour can be far off if the moments are false.", "The lowest plasmon is taken as the first energy at which ε₁ rises through zero with an ε₂ under 2, or under 5 if that zero is sharp. The strongest peak of energy loss can lie far higher. Over 8 eV ε₁ often grazes zero, so the plasmon can be many eV wide, and another zero could have counted. Its energy hasn't been tested against measurement."], "caution": "The crystal's structure or ground state is in some doubt; see the notes after the results.", "structure": {"cell": {"a": 6.812, "c": 5.494}, "sites": [["Y", "6h", 0.8266, 0.6532, 0.25], ["Al", "2c", "1/3", "2/3", 0.25]], "relaxed_in": "r²SCAN", "starting_structure": "a calculated one from the Open Quantum Materials Database"}, "values": {"unscreened_plasma_energy_of_free_electrons_eV": 2.62, "least_unscreened_plasma_energy_over_polarisations_eV": 2.41, "polarisation_of_plasmon_and_onset": "across c", "lowest_plasmon_eV": 12.53, "interband_onset_eV": null, "reflectance_percent": {"450 nm": 47, "550 nm": 50, "633 nm": 52, "650 nm": 53}, "permittivity_at_633_nm": {"ε1": -1.4, "ε2": 16}, "dip_in_reflectance": {"wavelength_nm": 390, "reflectance_percent": 45}, "interband_ε2": {"0.5 eV": 52, "0.75 eV": 26, "1 eV": 26, "1.25 eV": 29, "1.5 eV": 25, "2 eV": 16, "3 eV": 11, "5 eV": 6.8}, "plasmonic_quality_−ε1/ε2_at_633_nm": 0.09, "colour_CIELAB": {"L*": 76, "a*": 0, "b*": 3, "C*": 3}, "sunlight_absorbed_by_an_opaque_piece_percent": 45, "daylight_through_a_10_nm_film_percent": 29, "width_of_hyperbolic_range_eV": 0.0, "absorption_of_a_small_sphere_in_water_um2_per_um3": {"400 to 700 nm": 19, "700 to 1350 nm": 5.6}, "mean_interband_ε2_from_800_to_2500_nm": 29}, "ground_state": {"method": "r²SCAN", "program": "dft", "energy_above_hull_meV_per_atom": 43, "magnetic_order": "ferromagnetic", "kind_of_order_is_decided_in_this_method": false}, "notes_on_the_results": {"notes": ["The free electrons' plasma energy is 2.62 eV (2.7 across c and 2.4 along c). The plasmon is given for light polarised across c, where the crystal conducts best. That polarisation's ε₁ first rises through zero at 0.83 eV, but with an ε₂ of 26 that is too damped to count as a plasmon. The lowest zero that is sharp, or has little loss, is the plasmon at 12.53 eV.", "Up to 8 eV, the mean ε₂ of the transitions between bands has a local peak of 8.5 at 4.6 eV. For light polarised across c, the ε₂ of the transitions between bands is already over 1 at 0.3 eV, the lowest energy that is looked at, so no onset is given. A clear window, in which it stays under 1 just above the plasmon, is looked for only where the plasmon lies under 5 eV.", "At 633 nm, by axis, ε is −2.6 + 15i across c and 0.83 + 18i along c. Depending on the polarisation, it reflects 53% across c and 51% along c, a contrast of 2 points.", "Between 0.5 and 5 eV, a small sphere of it in water absorbs with its most prominent peak at 4.12 eV, where its cross-section for each volume is 60 μm² per μm³ and ε is −1.8 + 6.8i for the polarisation that absorbs most. By 5 eV that cross-section has risen further, to 76. The sphere's plasmon needs ε₁ near −3.5 and a small ε₂.", "From 2.79 eV to 3.30 eV, ε₁ is negative for one polarisation and positive for another, and that is the widest of several such stretches. But to count as hyperbolic it has to be larger in size than ε₂ in both, and no such range is 0.05 eV wide. Within that stretch it comes nearest at 3.16 eV, where ε is 0.84 + 11i across c and −3.4 + 9.7i along c.", "The remaining notes are on the crystal's structure and ground state.", "Another structure of this formula, one from Alexandria in space group Immm, lies 8 meV per atom below the crystal.", "The magnetic order is undecided, since the lowest states are too close to rank with confidence. DFT often gives a metal weak moments that the real one lacks, so this one's may not be real."]}, "run_times": {"this_property": ["r²SCAN single point with independent-particle optics (8 atoms, 640 k-points, 130 bands, k·p interpolation between the k-points, spin-polarised): 4.4 min on 4 vCPUs (Intel Xeon)."]}}